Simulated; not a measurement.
{"material": "amorphous Sb₅₃Ge₉Te₃₈", "family": "selector and phase-change alloys", "design": {"base": "Sb", "second": "Ge", "second_percent": 9, "third": "Te", "third_percent": 38, "fourth": null, "fourth_percent": 0}, "nominal_atomic_percent": {"Ge": 9.0, "Sb": 53.0, "Te": 38.0}, "method": "One cell of this glass, which learned potentials quenched from the melt and DFT then relaxed. One cell's values scatter about the glass's. The melts were cooled under a load, which was chosen to bring six trial glasses near their measured densities. So fast a quench leaves more disorder than a real glass has, and the composition may really crystallise or unmix. VASP then calculated the cells in r²SCAN+rVV10 at one k-point, without spin. A cell counts as relaxed if no force is over 0.15 eV/Å. A learned potential proposes how the ions follow a strain or a field, and directions in which it slides are pinned. That can leave one cell's modulus a fifth too high. The moduli are Voigt's averages, an upper bound. Neighbours are counted within 0.4 Å of the sum of their covalent radii but not across four-membered rings, and their means are over the atoms. The mean bond length averages each kind of bond's median. The formation energy is from the elements' crystals and molecules, whose runs had their own cutoff and k-meshes, with no correction. The electrons' responses are plain r²SCAN's. The spectrum is of independent electrons on a finer mesh, with the empty bands raised by HSE06's shift. Tauc's line is fitted where α is 100,000 to 400,000 per cm. The index is at 1550 nm, from that spectrum alone. The index leaves out the defects' absorption, below the Tauc gap or under 0.25 eV in r²SCAN. A nearly gapless cell's index can be a fifth from the others'.", "check_against_measurements": {"summary": "Against measurements on chalcogenide films and glasses, this method's mean error, and its root-mean-square error in a change, were: density 3% low and 4% (32 cases, and 1 with no value); Young's modulus 14% low and 20% (32 cases); index 7% high and 11% (18 cases); dielectric constant κ 4% high and 24% (8 cases, and 2 with no value); Tauc gap 22% low and 29% (27 cases). Over amorphous materials of all sorts, they were 1% high and 2% for 50 bond lengths, and 1% high and 13% for 53 coordination numbers. Between like materials the Tauc gap did no better than predicting no change. There were too few cases to judge dielectric constant κ. No formation energy or thermal conductivity was compared.", "properties": {"density": {"bar": "met", "least_change_taken_as_resolved": "10%"}, "Young's modulus": {"bar": "missed, with an error in a change of 20%, against a bar of 13% and 44% for predicting no change", "least_change_taken_as_resolved": "22%"}, "refractive index": {"bar": "missed, with an error in a change of 11%, against a bar of 3.5% and 22% for predicting no change", "least_change_taken_as_resolved": "13%"}, "mean bond length": {"bar": "missed, with an error in a change of 2.7% among films, against a bar of 2% and 22% for predicting no change", "least_change_taken_as_resolved": "4%"}, "mean coordination number": {"bar": "missed, with an error in a change of 13% (15% among films), against a bar of 10% and 69% for predicting no change", "least_change_taken_as_resolved": "17%"}}, "failed": {"Tauc gap, between like materials": "an error in a change of 29%, against a bar of 9% and 24% for predicting no change"}}, "atoms_in_the_cell": {"Ge": 9, "Sb": 52, "Te": 37}, "density_g_per_cm3": 6.034, "youngs_modulus_gpa": 27.728, "mean_coordination": 2.939, "mean_bond_length_angstrom": 2.884, "formation_energy_ev_per_atom": 0.069, "bulk_modulus_gpa": 21.154, "shear_modulus_gpa": 10.818, "failures": [], "structure_from_the_learned_potential": {"cubic_cell_side_angstrom": 14.569, "positions_angstrom": {"Ge": [[5.911, 9.872, 14.385], [3.188, 7.301, 13.881], [5.091, 8.316, 12.668], [12.547, 9.687, 5.204], [9.616, 1.347, 1.854], [0.06, 2.737, 4.109], [8.695, 13.025, 8.05], [12.561, 7.924, 13.414], [2.677, 0.217, 5.325]], "Sb": [[6.13, 0.541, 14.484], [3.918, 2.293, 12.533], [14.406, 12.397, 14.508], [13.446, 0.355, 1.068], [0.988, 2.503, 12.549], [1.208, 7.263, 10.192], [7.832, 0.881, 3.78], [2.682, 11.774, 5.483], [11.199, 3.904, 13.372], [12.236, 14.14, 8.8], [5.593, 5.918, 4.162], [12.965, 11.698, 3.334], [2.785, 3.642, 8.598], [5.708, 3.353, 5.457], [6.53, 11.126, 9.812], [5.531, 2.038, 2.34], [2.94, 9.194, 8.843], [8.64, 0.146, 10.441], [12.491, 10.349, 0.758], [10.017, 14.166, 13.052], [6.615, 6.172, 14.47], [4.082, 10.351, 11.227], [3.992, 4.86, 0.182], [10.542, 10.801, 11.029], [1.418, 12.198, 11.69], [5.787, 4.859, 7.93], [7.24, 12.54, 5.654], [13.153, 4.457, 9.167], [14.323, 5.585, 4.244], [0.352, 8.76, 1.723], [3.257, 0.248, 2.617], [0.465, 2.277, 9.693], [7.037, 2.681, 9.494], [0.016, 11.624, 6.521], [8.661, 8.635, 4.927], [12.552, 1.057, 12.844], [4.454, 1.454, 9.816], [4.32, 9.412, 4.728], [7.572, 13.114, 1.505], [8.606, 1.936, 13.973], [5.861, 6.766, 10.574], [7.115, 4.415, 11.878], [4.045, 12.306, 7.984], [10.707, 5.444, 1.258], [11.557, 5.531, 5.176], [3.843, 11.362, 0.448], [9.637, 2.603, 7.465], [3.098, 5.507, 2.831], [0.173, 14.502, 7.016], [9.432, 8.404, 7.705], [9.585, 9.644, 1.212], [8.526, 3.461, 4.905]], "Te": [[11.622, 2.889, 2.507], [3.273, 5.411, 11.089], [3.311, 8.289, 1.847], [12.48, 3.147, 6.657], [11.072, 8.017, 3.434], [2.3, 14.487, 13.327], [10.357, 14.511, 6.535], [1.493, 2.423, 1.835], [1.156, 11.624, 2.487], [9.776, 7.611, 13.83], [8.163, 9.15, 11.072], [13.469, 5.364, 12.452], [13.652, 0.203, 4.349], [0.322, 10.333, 9.035], [0.346, 8.478, 4.659], [10.734, 11.182, 8.194], [5.228, 12.128, 2.814], [12.284, 8.638, 10.853], [13.183, 12.988, 11.626], [6.741, 8.451, 1.869], [6.247, 13.48, 11.408], [0.667, 5.914, 7.684], [6.291, 10.036, 6.713], [10.862, 13.603, 1.477], [8.019, 11.359, 13.833], [1.062, 8.672, 13.159], [9.75, 5.175, 11.254], [12.023, 7.279, 7.417], [11.371, 1.948, 10.09], [7.929, 4.546, 1.787], [8.472, 5.649, 7.423], [2.11, 13.821, 9.427], [5.013, 0.171, 6.717], [2.273, 2.891, 5.667], [3.886, 7.011, 6.213], [13.985, 5.862, 1.451], [9.491, 11.279, 4.399]]}}, "structure_relaxed_by_dft": {"cubic_cell_side_angstrom": 14.769, "positions_angstrom": {"Ge": [[6.049, 10.02, 14.561], [3.33, 7.593, 14.223], [5.185, 8.483, 12.776], [12.838, 9.943, 5.178], [9.727, 1.293, 1.729], [0.07, 2.742, 4.205], [8.727, 13.042, 8.126], [12.658, 8.039, 13.492], [2.747, 0.344, 5.453]], "Sb": [[6.189, 0.372, 14.743], [3.924, 2.35, 12.631], [14.752, 12.488, 14.718], [13.596, 0.141, 1.138], [0.989, 2.634, 12.688], [1.183, 7.276, 10.386], [7.986, 0.81, 3.78], [2.667, 12.159, 5.651], [11.268, 3.933, 13.452], [12.198, 14.341, 8.962], [5.765, 6.057, 4.298], [13.095, 11.933, 3.229], [2.837, 3.719, 8.738], [5.938, 3.392, 5.488], [6.558, 11.29, 9.866], [5.674, 1.962, 2.393], [2.851, 9.24, 9.03], [8.609, 0.225, 10.463], [12.724, 10.538, 0.651], [10.205, 14.431, 13.06], [6.65, 6.248, 14.717], [4.114, 10.504, 11.332], [3.993, 5.058, 0.25], [10.682, 10.948, 11.075], [1.537, 12.482, 11.876], [6.0, 4.922, 7.992], [7.326, 12.53, 5.696], [13.274, 4.436, 9.333], [14.574, 5.737, 4.282], [0.301, 8.898, 1.643], [3.318, 0.237, 2.741], [0.487, 2.36, 9.853], [7.136, 2.723, 9.859], [14.755, 11.95, 6.646], [8.821, 8.723, 5.121], [12.849, 1.002, 13.123], [4.516, 1.52, 9.946], [3.832, 9.534, 5.06], [7.646, 13.198, 1.586], [8.622, 1.86, 14.05], [5.942, 6.83, 10.677], [7.141, 4.556, 12.147], [4.119, 12.646, 8.104], [10.809, 5.441, 1.166], [11.792, 5.632, 5.204], [3.981, 11.496, 0.568], [9.824, 2.574, 7.482], [3.275, 5.762, 2.928], [14.696, 0.017, 7.336], [9.622, 8.417, 7.944], [9.704, 9.619, 1.275], [8.772, 3.389, 4.872]], "Te": [[11.779, 2.818, 2.307], [3.39, 5.51, 11.215], [3.535, 8.618, 1.942], [12.63, 3.197, 6.747], [11.242, 8.134, 3.62], [2.3, 0.034, 13.515], [10.397, 14.683, 6.616], [1.497, 2.33, 1.933], [1.124, 11.725, 2.527], [9.886, 7.667, 13.994], [8.274, 9.391, 11.242], [13.553, 5.457, 12.658], [13.896, 0.171, 4.569], [0.33, 10.589, 9.121], [0.445, 8.627, 4.735], [10.875, 11.26, 8.24], [5.357, 12.177, 2.964], [12.401, 8.76, 10.919], [13.483, 13.254, 11.776], [6.959, 8.599, 1.9], [6.403, 13.561, 11.576], [0.701, 5.976, 7.931], [6.241, 10.069, 6.647], [10.934, 13.691, 1.228], [8.239, 11.446, 14.111], [1.102, 8.786, 13.499], [9.762, 5.326, 11.445], [12.199, 7.335, 7.476], [11.531, 2.014, 10.271], [8.042, 4.55, 1.693], [8.513, 5.839, 7.12], [2.14, 14.065, 9.546], [5.148, 0.244, 6.77], [2.325, 3.013, 5.776], [4.135, 6.935, 6.506], [14.207, 5.954, 1.508], [9.534, 11.352, 4.301]]}}, "run_times": ["melt and quench on a learned NEP in LAMMPS, and an anneal on PET-MAD-S 1.6, 6 runs (98 to 102 atoms): 1,579 to 1,955 s each on 4 vCPUs (AMD EPYC).", "r²SCAN+rVV10 relaxation in VASP, 6 runs (98 to 102 atoms): 639 to 2,385 s each on 16 vCPUs (AMD EPYC, Intel Xeon).", "r²SCAN response to a field in VASP, with no result, 3 runs: 115 to 11,904 s each on 16 vCPUs (AMD EPYC).", "r²SCAN+rVV10 elastic constants in VASP, 6 runs (98 to 102 atoms): 1,189 to 2,762 s each on 16 vCPUs (AMD EPYC).", "HSE06 levels in VASP, 4 runs (98 to 102 atoms): 161 to 218 s each on 16 vCPUs (AMD EPYC).", "r²SCAN optical spectrum in VASP, 4 runs (98 to 102 atoms): 479 to 722 s each on 16 vCPUs (AMD EPYC, Intel Xeon).", "r²SCAN response to a field in VASP (98 atoms): 5,322 s on 16 vCPUs (AMD EPYC).", "r²SCAN+rVV10 force constants in VASP (98 atoms): 569 s on 16 vCPUs (Intel Xeon)."]}